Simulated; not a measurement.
{"formula": "Ba3TiTa4O15", "space_group": "Pc", "property": "elastic stiffness", "method": {"name": "r²SCAN, from the stresses under small strains with the atoms relaxed, at 0 K", "program": "dft", "known_error": "In our tests of r²SCAN on semiconductors and insulators without moments, the bulk modulus was typically 6% from the measured one (167 crystals), and the shear modulus 4%, mostly too high (57)."}, "notes": ["The values leave out spin–orbit coupling.", "The remaining notes are on the crystal's structure and ground state.", "The gap in r²SCAN is typically 20 to 30% too narrow, by our tests."], "caution": "Some of these results are doubtful; see the notes after them.", "values": {"bulk_modulus_GPa": null, "shear_modulus_GPa": null, "young_modulus_GPa": null, "poisson_ratio": null, "elastically_stable": null, "elastic_constants_GPa": null, "density_g_per_cm3": 7.5}, "structure": {"cell": {"a": 3.979, "b": 12.619, "c": 12.558, "beta": 90.14}, "sites": [["Ba", "2a", 0, 0.0662, 0], ["Ba", "2a", 0.0001, 0.401, 0.3533], ["Ba", "2a", 0.0053, 0.2477, 0.6584], ["Ti", "2a", 0.4724, 0.1708, 0.4498], ["Ta", "2a", 0.4995, 0.325, 0.879], ["Ta", "2a", 0.5042, 0.4626, 0.5912], ["Ta", "2a", 0.5065, 0.0365, 0.7408], ["Ta", "2a", 0.4875, 0.2498, 0.1666], ["O", "2a", 0.0125, 0.0423, 0.7396], ["O", "2a", 0.0129, 0.3269, 0.8687], ["O", "2a", 0.0125, 0.4592, 0.5839], ["O", "2a", 0.011, 0.2488, 0.1624], ["O", "2a", 0.0267, 0.1737, 0.4552], ["O", "2a", 0.5125, 0.4649, 0.947], ["O", "2a", 0.5116, 0.031, 0.3809], ["O", "2a", 0.5133, 0.182, 0.8021], ["O", "2a", 0.5132, 0.3888, 0.7298], ["O", "2a", 0.5135, 0.3233, 0.5186], ["O", "2a", 0.5157, 0.1073, 0.5936], ["O", "2a", 0.5136, 0.0934, 0.1568], ["O", "2a", 0.5159, 0.2419, 0.0067], ["O", "2a", 0.5165, 0.405, 0.1728], ["O", "2a", 0.5169, 0.2513, 0.3195]], "relaxed_in": "r²SCAN", "starting_structure": "a calculated one from the Materials Project"}, "ground_state": {"method": "r²SCAN", "program": "dft", "energy_above_hull_meV_per_atom": 7, "magnetic_order": "none"}, "notes_on_the_results": {"notes": ["A strain of about 1% moves atoms by up to 0.19 Å, too far for the stresses to be taken as linear in it, so there are no reliable elastic constants. The crystal is very soft along that motion, or unstable. Atoms of the site Ba1, counting that element's sites in the structure's order, move furthest, one of them roughly along [011], under the strain ε₂ = +1%, ε₄ = −1.5% (x along a and y in the plane of a and b).", "A linear fit to the stresses all the same gives, in GPa, C₁₁ = 278, C₁₂ = 90.6, C₁₃ = 100, C₂₂ = 269, C₂₃ = 108, C₃₃ = 293, C₄₄ = 102, C₅₅ = 82.4, C₆₆ = 75.9, C₁₅ = −2.1, C₂₅ = −4.0, C₃₅ = 3.5, C₄₆ = −1.6 (atoms relaxed under strains of about 1%, x along a and y in the plane of a and b). Hill's mean of those gives a bulk modulus of 160 GPa and a shear modulus of 87.5 GPa. These numbers may be far off, and don't count as results."]}, "run_times": {"this_property": ["r²SCAN relaxation in a fixed cell for the elastic constants, 4 runs (46 atoms, 32 k-points): from 3.6 min to 7.5 min (both of those: 8 steps) on 4 vCPUs (Intel Xeon), summing to 19 min.", "r²SCAN relaxation in a fixed cell for the elastic constants (46 atoms, 32 k-points, 10 steps): 9 s on one H100 GPU.", "r²SCAN relaxation in a fixed cell for the elastic constants, 3 runs (46 atoms, 32 k-points): from 89 s to 2.5 min (both of those: 9 steps) on 16 vCPUs, summing to 5.8 min.", "Together these used 2.8 vCPU-hours and 9 s of an H100."]}}